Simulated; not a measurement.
{"formula": "MoSeS", "space_group": "R3m", "property": "point defect", "of": {"defect": "S on Se's site"}, "method": {"name": "DD-RSH-CAM supercell at one k-point, with the atoms held where r²SCAN+rVV10 left them after a search in PBEsol, and corrected for its size", "program": "VASP 6.6.1, with our DFT code for the band gap and the permittivities, and pydefect 0.10.1 for the correction", "known_error": "This sort of defect wasn't checked systematically, but donors' levels deeper than 0.1 eV were 0.4 eV from measured ones on average, and anion vacancies' 0.2 eV."}, "notes": ["Charges from +2 to −2 were calculated, in a supercell of 48 atoms whose images lie 9.8 Å apart. There, at one mean-value k-point, away from Γ, VASP relaxed twelve defect structures with PBEsol, and then, with r²SCAN+rVV10, the best at each charge that the defect held. A relaxation stops, often at its first step in the second functional, once it is predicted to gain under 4 meV more in the first or 8 meV in the second, and that gain is counted. One that runs out of steps may have up to 50 meV left. The size correction (after Kumagai and Oba) uses a static permittivity of 6.6 to 16.0 by axis.", "VASP then ran DD-RSH-CAM on one of the defect's structures and on the perfect cell, with the atoms held. Those are the states that were stable in r²SCAN or might become so, and the hybrid hasn't tested any other charge. The valence-band top is the perfect cell's highest level, moved by r²SCAN's step from its k-point to the true top, and the gap of 1.3 eV is DD-RSH-CAM's by our DFT code. DD-RSH-CAM's share of exact exchange falls from 100% at short range to 8% at long range, which is the inverse of the crystal's electronic permittivity, and is half way between at 0.4 Å. Where a band edge is made of d levels whose shell isn't full, DD-RSH-CAM's gap can be far too wide: by 1 to 3 eV in the monoxides from MnO to NiO (Liu et al., 2020, J. Phys.: Condens. Matter 32, 015502). In our tests it is 0.7 eV too wide in TiO₂, whose shell is empty, and in LiCoO₂, whose cobalt has no moment, it is 6.5 eV where HSE06 gives 4.2.", "An electron that might trap itself beside it wasn't sought. Only the nearest neighbours are listed, so longer bonds may be left out."], "caution": "The crystal's structure or ground state is in some doubt; see the notes after the results.", "values": {"host_band_gap_eV": 1.34, "stable_charges": [0], "transition_levels": []}, "structure": {"cell": {"a": 3.24, "c": 19.014}, "sites": [["Mo", "3a", 0, 0, 0], ["Se", "3a", 0, 0, 0.4223], ["S", "3a", 0, 0, 0.2534]], "relaxed_in": "r²SCAN+rVV10", "starting_structure": "a calculated one from the Open Quantum Materials Database"}, "ground_state": {"method": "r²SCAN+rVV10", "program": "our DFT code", "energy_above_hull_meV_per_atom": 7, "magnetic_order": "none"}, "notes_on_the_results": {"notes": ["The defect is neutral at every Fermi level, with no level found in the gap. No positive state was found to be stable in the gap. No negative state was found to be stable in the gap.", "Counting from the valence-band top, the study from r²SCAN+rVV10's energies, in HSE06's gap of 1.4 eV, has no level in the gap.", "At a charge of 0, it has 3 Mo at 2.40 Å, where Se had 3 Mo at 2.52 Å.", "The remaining notes are on the crystal's structure and ground state.", "At its size, the gap in r²SCAN+rVV10 is typically 20 to 40% too narrow, by our tests, and can be under half the real one."]}, "run_times": {"this_property": ["Our DFT code, r²SCAN DFPT permittivity and Born charges with their ground state (3 atoms, 338 k-points, further k-points of its own for the field's response): 17 s on 4 vCPUs (AMD EPYC).", "Our DFT code, RPA@r²SCAN dielectric matrix at one q-point with its ground state (3 atoms, 16 k-points, 517 empty bands, 150 eV screening cutoff): 5 s on 4 vCPUs (AMD EPYC).", "Our DFT code, DD-RSH-CAM single point, 2 runs (3 atoms, 432 k-points): 21 to 23 s each on 16 vCPUs (AMD EPYC).", "Our DFT code, DD-RSH-CAM's screened stand-in single point with band energies (3 atoms, 432 k-points, bands at 4 k-points): 53 s on 16 vCPUs (AMD EPYC).", "Our DFT code, r²SCAN single point, 2 runs (3 atoms): 4 s (196 k-points) and 4 s (722 k-points) on 4 vCPUs (AMD EPYC).", "Our DFT code, r²SCAN single point with band energies, 3 runs (3 atoms): from 3 s (196 k-points, bands at 37 k-points) to 7 s (432 k-points, bands at 4 k-points) on 4 vCPUs (AMD EPYC), summing to 15 s.", "Our DFT code, HSE06 single point with band energies (3 atoms, 432 k-points, bands at 3 k-points): 31 s on 16 vCPUs (AMD EPYC).", "Our DFT code, r²SCAN DFPT Γ-point phonons, permittivity and Born charges with their ground state (3 atoms, 338 k-points, further k-points of its own for the field's response): 37 s on 4 vCPUs (AMD EPYC).", "pydefect, finite-size charge corrections, 11 runs: 2 to 3 s each on 4 vCPUs (AMD EPYC), summing to 26 s.", "Its runs, timed or not, include those on the perfect crystal, and the semilocal search for the defect's structures."]}}